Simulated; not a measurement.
{"material": "amorphous Si₀.₆Al₀.₄O₁.₅₄N₀.₁₇ on 4H-SiC", "family": "amorphous insulators on GaN and silicon carbide", "design": {"channel": "4H-SiC", "host": "Si", "guest": "Al", "share": 0.4, "nitrogen": 0.1}, "what": "one cell of amorphous Si₀.₆Al₀.₄O₁.₅₄N₀.₁₇", "formula": "Al18N8O69Si27", "method": "Quenched from the melt with the learned potential PET-MAD, which also gave the vibrations, and relaxed with its cell in r²SCAN (our DFT code). The gap with vibrations is from one snapshot, so its difference from the gap at rest is noisy. A gap is at Γ. It passes over one filled level for every 20 anions, and up to as many empty ones that are spread over fewer than ten atoms. The optical permittivity is from r²SCAN in VASP.", "check_against_measurements": {"summary": "Barriers for holes were compared with 18 photoemission values from three groups, mostly of simple oxides on GaN. A change of insulator within one group's values was 0.63 eV off, against 1.03 eV for predicting no change, but among the metal oxides alone it was hardly better than predicting no change. Barriers for electrons failed the same check (1.6 eV off, no better than no change), and oxynitrides, the interface's own dipole and the other properties are unchecked.", "properties": {"barrier for holes": {"bar": "missed, with an error in a change of 0.63 eV, where 0.5 was allowed and predicting no change gives 1.03", "least_change_taken_as_resolved": "0.65 eV"}}, "failed": {"barrier for electrons": "an error in a change of 1.63 eV, against a bar of 0.50 and 1.60 for predicting no change"}}, "known_limit": "Against 12 measured cases on GaN and SiC, ten of this method's conduction edges were within about 0.8 eV, as often high as low. MgO's was about 3 eV too low, and that of an oxide of Al and Ti 1.5 eV too high. So a change in the barrier for electrons between insulators was no better than predicting none.", "caveats": ["By our own rule, a cell is partly crystallised if its cations' strongest Bragg peak is over half a perfect crystal's. Glassy ones have 0.15 to 0.4 of it, and some lie between.", "The hybrid's gaps of these glasses can miss those of real films by about 2 eV either way. Silica's is 9.9 eV against a measured 8.9 (Afanas'ev and Stesmans, 2000), and MgO's barriers on GaN are 2.3 eV for holes and 0.1 for electrons, against a measured 1.2 and 2.8 (Supardan and colleagues, 2019)."], "quench_ps": 13.8, "partly_crystallised": false, "density_g_cm3": 2.279, "optical_permittivity_zz": 2.311, "gap_ev": {"r2scan": 4.743, "hse06": 5.769, "dielectric_dependent_pbe0": 7.282, "dielectric_dependent_pbe0_with_vibrations": 8.193}, "cations": {"Al": {"anions_around": 4.167, "median_bond_angstrom": 1.805}, "Si": {"anions_around": 3.926, "median_bond_angstrom": 1.625}}, "largest_force_left_ev_angstrom": 0.034, "structure_from_learned_potential": {"lattice_angstrom": [[12.148, 0.0, 0.0], [0.0, 12.148, 0.0], [0.0, 0.0, 12.148]], "sites_fractional": [["Al", 0.2988, 0.6554, 0.3958], ["Si", 0.0553, 0.5214, 0.9884], ["O", 0.0702, 0.4642, 0.3265], ["Al", 0.6055, 0.7812, 0.1499], ["N", 0.788, 0.3354, 0.8311], ["O", 0.0394, 0.8458, 0.8899], ["O", 0.782, 0.3701, 0.3743], ["Si", 0.1326, 0.8637, 0.7953], ["Si", 0.0969, 0.4078, 0.209], ["O", 0.1737, 0.5002, 0.9427], ["Si", 0.8217, 0.1464, 0.0718], ["O", 0.6209, 0.9001, 0.3906], ["Al", 0.7734, 0.8902, 0.072], ["O", 0.7721, 0.5283, 0.7655], ["N", 0.5223, 0.0192, 0.5628], ["O", 0.3271, 0.387, 0.8031], ["Si", 0.5063, 0.279, 0.2376], ["O", 0.7289, 0.9924, 0.6255], ["N", 0.6322, 0.8609, 0.0178], ["Si", 0.3606, 0.7494, 0.8443], ["O", 0.6023, 0.3812, 0.718], ["O", 0.7692, 0.1462, 0.4091], ["O", 0.2544, 0.1033, 0.2546], ["O", 0.2821, 0.8268, 0.5747], ["O", 0.6195, 0.6375, 0.1326], ["Si", 0.673, 0.5429, 0.0642], ["O", 0.2137, 0.2081, 0.7246], ["O", 0.3108, 0.0326, 0.6401], ["Al", 0.6113, 0.2848, 0.0263], ["O", 0.9703, 0.4595, 0.9076], ["O", 0.1296, 0.9402, 0.5079], ["Al", 0.5978, 0.8273, 0.8681], ["Si", 0.3216, 0.0839, 0.9778], ["O", 0.2763, 0.2934, 0.3571], ["O", 0.2595, 0.8965, 0.2099], ["Si", 0.3886, 0.7414, 0.5951], ["O", 0.9241, 0.9155, 0.6823], ["O", 0.0672, 0.0349, 0.1838], ["Si", 0.3007, 0.3091, 0.7005], ["Si", 0.196, 0.0111, 0.176], ["O", 0.3741, 0.7188, 0.2924], ["O", 0.3111, 0.2177, 0.9861], ["O", 0.2245, 0.0283, 0.046], ["Al", 0.1336, 0.7841, 0.5254], ["O", 0.9221, 0.0635, 0.5566], ["Al", 0.0073, 0.1565, 0.2347], ["O", 0.8132, 0.7009, 0.6323], ["Si", 0.3117, 0.4067, 0.2955], ["O", 0.4989, 0.7965, 0.5387], ["O", 0.4384, 0.0405, 0.0216], ["N", 0.9022, 0.5384, 0.4677], ["O", 0.9737, 0.3527, 0.4874], ["O", 0.6362, 0.2698, 0.2401], ["Si", 0.4075, 0.3057, 0.9933], ["O", 0.7249, 0.8427, 0.2141], ["Al", 0.4131, 0.1182, 0.5814], ["O", 0.8309, 0.0171, 0.0789], ["O", 0.9816, 0.1194, 0.3679], ["O", 0.8617, 0.798, 0.0111], ["Al", 0.28, 0.9587, 0.5044], ["Al", 0.4871, 0.9105, 0.0343], ["Si", 0.7421, 0.8597, 0.3525], ["O", 0.3188, 0.117, 0.4666], ["Si", 0.7749, 0.6657, 0.7554], ["O", 0.6337, 0.4213, 0.0637], ["Si", 0.03, 0.4743, 0.4539], ["Al", 0.0437, 0.9869, 0.6134], ["O", 0.4521, 0.8183, 0.9209], ["O", 0.0943, 0.7811, 0.6923], ["O", 0.3516, 0.6278, 0.8886], ["O", 0.7745, 0.5593, 0.9866], ["O", 0.2492, 0.823, 0.8441], ["O", 0.1235, 0.5186, 0.5338], ["O", 0.5159, 0.2784, 0.9085], ["N", 0.8617, 0.1178, 0.7664], ["O", 0.0212, 0.6519, 0.9857], ["O", 0.8558, 0.1961, 0.194], ["O", 0.2837, 0.3726, 0.5891], ["O", 0.485, 0.2632, 0.1018], ["O", 0.0665, 0.2802, 0.2036], ["O", 0.4427, 0.393, 0.2646], ["Si", 0.8751, 0.0699, 0.4232], ["O", 0.8961, 0.7101, 0.8103], ["Si", 0.2353, 0.0761, 0.7428], ["Si", 0.3697, 0.8494, 0.2736], ["Si", 0.7317, 0.3981, 0.7155], ["O", 0.3877, 0.432, 0.0054], ["O", 0.7749, 0.7424, 0.3998], ["Si", 0.5116, 0.9112, 0.4691], ["Si", 0.8462, 0.0279, 0.6702], ["O", 0.4505, 0.1792, 0.3045], ["O", 0.4187, 0.7473, 0.7258], ["O", 0.2315, 0.4221, 0.1913], ["O", 0.2953, 0.5052, 0.3818], ["O", 0.3124, 0.0573, 0.8489], ["O", 0.1744, 0.7213, 0.4069], ["O", 0.7021, 0.1822, 0.0289], ["O", 0.4751, 0.8536, 0.173], ["O", 0.4185, 0.2343, 0.6758], ["Al", 0.7607, 0.2471, 0.3086], ["Al", 0.3068, 0.4942, 0.9029], ["O", 0.8393, 0.9471, 0.3803], ["N", 0.3482, 0.6241, 0.5408], ["Si", 0.9558, 0.7529, 0.9341], ["N", 0.3921, 0.9239, 0.3916], ["Al", 0.8674, 0.6786, 0.4852], ["O", 0.6056, 0.1409, 0.7311], ["Al", 0.2658, 0.5014, 0.5345], ["Al", 0.9469, 0.7717, 0.6706], ["Si", 0.3223, 0.1699, 0.3442], ["Al", 0.8345, 0.466, 0.8928], ["N", 0.1243, 0.9951, 0.7425], ["O", 0.6713, 0.7157, 0.8143], ["O", 0.7826, 0.385, 0.596], ["O", 0.9002, 0.2019, 0.9751], ["O", 0.0368, 0.4786, 0.1134], ["Al", 0.5381, 0.2607, 0.7606], ["Si", 0.8511, 0.2149, 0.8519], ["O", 0.983, 0.7573, 0.5287], ["Si", 0.8498, 0.4083, 0.4802], ["Si", 0.6066, 0.0189, 0.6768], ["O", 0.589, 0.9316, 0.7744]]}, "structure_after_r2scan": {"lattice_angstrom": [[12.354, 0.181, 0.016], [0.181, 12.15, -0.175], [0.016, -0.175, 11.945]], "sites_fractional": [["Al", 0.2959, 0.6531, 0.3903], ["Si", 0.0581, 0.5249, 0.9872], ["O", 0.0696, 0.4653, 0.3235], ["Al", 0.6069, 0.7853, 0.1503], ["N", 0.7967, 0.338, 0.8314], ["O", 0.0417, 0.8444, 0.8925], ["O", 0.7876, 0.3719, 0.372], ["Si", 0.1339, 0.8661, 0.7982], ["Si", 0.0943, 0.4016, 0.2053], ["O", 0.1784, 0.511, 0.9472], ["Si", 0.8216, 0.1492, 0.0717], ["O", 0.6158, 0.8909, 0.3887], ["Al", 0.7683, 0.8935, 0.0711], ["O", 0.7779, 0.5295, 0.7654], ["N", 0.5205, 0.0134, 0.5627], ["O", 0.3298, 0.3832, 0.8134], ["Si", 0.5043, 0.2749, 0.2359], ["O", 0.7276, 0.9813, 0.6255], ["N", 0.6293, 0.8642, 0.0188], ["Si", 0.3616, 0.7505, 0.8447], ["O", 0.6106, 0.3794, 0.7172], ["O", 0.7652, 0.1512, 0.4165], ["O", 0.2511, 0.1026, 0.2566], ["O", 0.2804, 0.8255, 0.5732], ["O", 0.624, 0.642, 0.1334], ["Si", 0.6792, 0.5438, 0.0665], ["O", 0.2169, 0.21, 0.7264], ["O", 0.3086, 0.0313, 0.6384], ["Al", 0.6119, 0.291, 0.0199], ["O", 0.9805, 0.4685, 0.8953], ["O", 0.1276, 0.9415, 0.51], ["Al", 0.5971, 0.8284, 0.8675], ["Si", 0.3228, 0.0882, 0.9801], ["O", 0.2758, 0.2933, 0.3595], ["O", 0.2604, 0.8961, 0.2031], ["Si", 0.386, 0.7388, 0.5917], ["O", 0.9261, 0.9143, 0.686], ["O", 0.0678, 0.0336, 0.1836], ["Si", 0.3017, 0.3095, 0.7046], ["Si", 0.1954, 0.012, 0.1737], ["O", 0.3689, 0.7154, 0.2864], ["O", 0.3156, 0.2225, 0.9891], ["O", 0.2238, 0.036, 0.0437], ["Al", 0.1327, 0.7851, 0.5242], ["O", 0.9162, 0.0607, 0.5612], ["Al", 0.0032, 0.1547, 0.2376], ["O", 0.8183, 0.7037, 0.6319], ["Si", 0.3066, 0.4016, 0.2915], ["O", 0.494, 0.7898, 0.5335], ["O", 0.4353, 0.0416, 0.0283], ["N", 0.9042, 0.5381, 0.4694], ["O", 0.9788, 0.3527, 0.4845], ["O", 0.6318, 0.2673, 0.2471], ["Si", 0.4094, 0.3097, 0.9902], ["O", 0.7252, 0.8452, 0.2128], ["Al", 0.4113, 0.1138, 0.5824], ["O", 0.8221, 0.0201, 0.079], ["O", 0.9733, 0.1149, 0.3699], ["O", 0.8602, 0.8039, 0.0077], ["Al", 0.2764, 0.9559, 0.5039], ["Al", 0.4847, 0.9109, 0.0371], ["Si", 0.7399, 0.8591, 0.3531], ["O", 0.3213, 0.1183, 0.4666], ["Si", 0.782, 0.6664, 0.7552], ["O", 0.6346, 0.4258, 0.0618], ["Si", 0.0307, 0.4742, 0.4536], ["Al", 0.0407, 0.9881, 0.6182], ["O", 0.4528, 0.8179, 0.921], ["O", 0.0971, 0.7842, 0.6906], ["O", 0.3534, 0.6292, 0.8868], ["O", 0.784, 0.5545, 0.9946], ["O", 0.2499, 0.8252, 0.8462], ["O", 0.1222, 0.52, 0.5345], ["O", 0.5168, 0.2832, 0.9028], ["N", 0.8485, 0.1098, 0.7749], ["O", 0.0198, 0.6555, 0.995], ["O", 0.8525, 0.1974, 0.1974], ["O", 0.2828, 0.3785, 0.5969], ["O", 0.4911, 0.264, 0.0968], ["O", 0.0605, 0.276, 0.2055], ["O", 0.4363, 0.3883, 0.2641], ["Si", 0.8686, 0.0705, 0.4269], ["O", 0.9025, 0.7082, 0.8103], ["Si", 0.2349, 0.0767, 0.7448], ["Si", 0.3667, 0.8458, 0.2703], ["Si", 0.7375, 0.3977, 0.7159], ["O", 0.3891, 0.4361, 0.0134], ["O", 0.7788, 0.7428, 0.3974], ["Si", 0.5068, 0.9047, 0.4675], ["Si", 0.8403, 0.0215, 0.6728], ["O", 0.4468, 0.1749, 0.2961], ["O", 0.4179, 0.747, 0.7237], ["O", 0.2268, 0.4084, 0.1856], ["O", 0.2869, 0.5042, 0.3765], ["O", 0.3152, 0.0582, 0.8488], ["O", 0.1737, 0.7222, 0.4023], ["O", 0.7091, 0.1924, 0.0174], ["O", 0.474, 0.8512, 0.1745], ["O", 0.419, 0.2346, 0.6745], ["Al", 0.7568, 0.2478, 0.3123], ["Al", 0.3098, 0.4989, 0.9104], ["O", 0.8301, 0.9489, 0.3837], ["N", 0.346, 0.6213, 0.5367], ["Si", 0.9583, 0.7551, 0.9365], ["N", 0.3882, 0.9208, 0.3912], ["Al", 0.8705, 0.6799, 0.4834], ["O", 0.6059, 0.1399, 0.7265], ["Al", 0.2627, 0.5021, 0.5327], ["Al", 0.9516, 0.7701, 0.6713], ["Si", 0.3228, 0.169, 0.3434], ["Al", 0.846, 0.4677, 0.8914], ["N", 0.1247, 0.9982, 0.7473], ["O", 0.6787, 0.7189, 0.8147], ["O", 0.7891, 0.3835, 0.5949], ["O", 0.9051, 0.2007, 0.9796], ["O", 0.0359, 0.4709, 0.1075], ["Al", 0.5409, 0.2632, 0.7536], ["Si", 0.8473, 0.2125, 0.8583], ["O", 0.9852, 0.7554, 0.5266], ["Si", 0.8554, 0.4091, 0.4793], ["Si", 0.606, 0.0151, 0.6757], ["O", 0.5862, 0.9321, 0.7751]]}, "run_times": ["r²SCAN and HSE06 on the channel's crystal in our DFT code (8 atoms): 8 s on 16 vCPUs (Intel Xeon).", "melt, quench and vibrations of the glass with PET-MAD, 6 runs (122 atoms): 3,260 to 3,949 s each on 4 vCPUs (AMD EPYC).", "r²SCAN relaxation of the glass in our DFT code, 6 runs (122 atoms): 110 to 464 s each on 16 vCPUs (AMD EPYC, Intel Xeon).", "levels of the glass in our DFT code, once with HSE06 and twice with dielectric-dependent PBE0, 6 runs (122 atoms): 209 to 330 s each on 16 vCPUs (AMD EPYC, Intel Xeon).", "melt and quench of the insulator on the channel with PET-MAD, 10 runs (288 atoms): 616 to 1,134 s each on 16 vCPUs (Intel Xeon).", "r²SCAN relaxation of the stack in our DFT code, 10 runs (384 atoms): 142 to 555 s each on 16 vCPUs (AMD EPYC, Intel Xeon)."]}